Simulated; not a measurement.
{"formula": "CsCoBr3", "space_group": "C2/m", "property": "effective masses", "method": {"name": "r²SCAN+U+rVV10 without spin–orbit coupling or phonons, as the bare bands' conductivity masses, averaged over each edge's carriers at 300 K", "program": "The DFT code and BoltzTraP2 26.3.1"}, "notes": ["A carrier's mass is the harmonic mean over directions.", "The distance to the next band is the least at one k-point, among the states within 0.1 eV of the edge.", "The masses are averaged over magnetic domains.", "The moments are held in their order, which a real crystal may have lost at 300 K. Another order, even of nearly the same energy, can halve or double a heavy mass.", "Values are capped at 50 mₑ. A heavier mass is only rough, and the interpolation's noise can make it far too light.", "These masses can depend strongly on the U, and with the same U two codes differed by a quarter in one of our tests. Real carriers in such a crystal may hop as small polarons, which are left out.", "The remaining notes are on the crystal's structure and ground state.", "In our tests on five chlorides and bromides, the gap in r²SCAN with a U was up to 1.5 eV too narrow.", "r²SCAN+U+rVV10 can choose the wrong magnetic order, or give one to a crystal that really has none."], "caution": "Some of these results are doubtful; see the notes after them.", "structure": {"cell": {"a": 13.504, "b": 7.782, "c": 6.598, "beta": 102.44}, "sites": [["Cs", "4i", 0.1363, 0, 0.2643], ["Co", "4i", 0.4266, 0, 0.1521], ["Br", "4i", 0.3877, 0, 0.7682], ["Br", "8j", 0.1317, 0.2328, 0.747]], "relaxed_in": "r²SCAN+U+rVV10 (U = 2.3 eV on Co)", "starting_structure": "a calculated one from the Alexandria database"}, "values": {"electron_mass_mₑ": 27, "electron_masses_by_direction_mₑ": {"along c": 14, "along b": 29, "normal to the bc plane": "over 50"}, "electron_density_of_states_mass_mₑ": 15, "effective_density_of_conduction_states_at_300_K_per_cm3": 1.5e+21, "distance_to_the_next_conduction_band_of_its_spin_eV": 0.0, "hole_mass_mₑ": 3.6, "hole_masses_by_direction_mₑ": {"at 24° from [101]": 1.7, "along b": 5.8, "at 14° from [10−1]": 15}, "hole_density_of_states_mass_mₑ": 4.4, "effective_density_of_valence_states_at_300_K_per_cm3": 2.3e+20, "distance_to_the_next_valence_band_of_its_spin_eV": 0.08}, "ground_state": {"method": "r²SCAN+U+rVV10", "program": "dft", "energy_above_hull_meV_per_atom": 34, "magnetic_order": "antiferromagnetic"}, "notes_on_the_results": {"notes": ["Electrons: 14.0 mₑ along c, 29.1 along b and 260 normal to the bc plane, with a harmonic mean of 27.4. Their density-of-states mass, with all bands and valleys, is 15.0 mₑ. At the edge's own wavevector, the next band of its spin lies 0.01 eV higher. Among the states within 0.1 eV of the edge, that vertical distance falls to zero.", "The magnetic cell is twice as large as the crystal's primitive cell. That folds the bands, so the next band can be the same one, brought from another wavevector.", "The remaining notes are on the crystal's structure and ground state.", "The crystal's relaxation moved far from the starting structure.", "The crystal's relaxation began in space group P-1 with 10 atoms in the primitive cell, and ended within 0.03 Å of the higher symmetry of space group C2/m.", "The crystal lies 34 meV per atom above another structure of this formula, one built by analogy with a form of CsNiBr₃, in space group P6_3/mmc."], "on_the_method": {"known_error": "We have no test on magnets or on bands as narrow as its electrons' and holes', whose masses depend strongly on the functional and the U, and whose real carriers often hop as small polarons."}}, "run_times": {"this_property": ["r²SCAN+U+rVV10 single point with band energies, 5 runs (20 atoms, 60 k-points, spin-polarised): from 89 s (bands at 42 k-points) to 3.2 min (bands at 320 k-points) on 16 vCPUs (Intel Xeon), summing to 12 min.", "BoltzTraP2, band interpolation and Boltzmann transport (20 atoms, 26 bands, 568 irreducible k-points): 9 s on 4 vCPUs (AMD EPYC).", "Together these used 3.1 vCPU-hours."]}}